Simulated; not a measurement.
{"material": "amorphous SiO₂/largely crystalline HfO₂ with an oxide layer of 50% Ba and 50% P", "family": "dipole layers between amorphous silica and largely crystalline hafnia", "design": {"dopant": "P", "codopant": "Ba", "share": 50}, "added_cations_1e14_per_cm2": {"Ba": 3.63, "P": 3.63}, "method": "Learned potentials made this structure. NEP89 quenched the two films, and PET-MAD relaxed them, and then, with every mass set to 25 u, melted the middle of the stack at 5000 K, held it at 3200 K for 4.5 ps, cooled it to 1400 K in 9 ps and then to 100 K, and relaxed it. r²SCAN at 500 eV (PAW, Γ point, dipole correction) then relaxed it for up to 12 steps, towards 0.12 eV/Å. Atoms tagged 0 stayed where the potentials put them, and those tagged 2 moved as one body. The undoped stacks' and crystalline oxides' values were calculated beforehand in the DFT code, with the same PAW files. A threshold shift is the vacuum step of a blank, which is the same stack with a layer of HfO₂, less this stack's. In trials with P alone, no chain of bonds joined the silica to the hafnia in 3 of 16 cells. The shift of such a cell is that of two separate faces with the oxide between them, and not of a bonded gate stack.", "check_against_measurements": "This method missed its check: for six elements, differences between mean shifts were 0.32 V off, where 0.25 was allowed and predicting no change gives 0.44. That supports a large change's direction, and not its size. The other quantities are unchecked. No measured shift was compared for Ba. No measured shift was compared for P.", "limits": "There is no silicon channel, gate metal or fixed charge, and the layer was put at the interface by hand. The potentials have no explicit long-range electrostatics. PET-MAD's energies favour large dipoles more than r²SCAN's do, so it probably exaggerates differences between layers. The slab's free faces can set its gap. The melt's height is fixed by an assumed volume for each oxide, which the added thickness mostly repeats.", "note": "This is one small glass. Its step scatters from glass to glass by 0.6 to 1.2 V, depending on the layer, so only the mean of many is a prediction. A state's shares are as the DFT code divides it among the atoms, and another division would give other shares.", "zero_of_the_shifts": "The blank only adds HfO₂ to HfO₂, which should shift nothing, yet its vacuum step lies 0.26 ± 0.05 V from that of the stack with no layer, for an unknown cause. So the zero of these shifts is unsure by about that much, and those from the blank were mostly more negative than the measured ones.", "threshold_shift_of_all_cells_V": {"mean": -0.84, "standard_error": 0.082, "cells": 128, "mean_from_the_stack_with_no_layer": -0.575}, "r2SCAN": {"vacuum_step_hafnia_less_silica_eV": 0.347, "slab_gap_eV": 3.569, "highest_filled_state_shares": {"O": 0.95, "Si": 0.0, "Hf": 0.05, "Ba": 0.0, "P": 0.0}, "lowest_empty_state_shares": {"O": 0.68, "Si": 0.3, "Hf": 0.0, "Ba": 0.02, "P": 0.0}, "threshold_shift_V": -1.354, "largest_force_left_eV_per_angstrom": 0.411, "dopants": {"Ba": {"effective_coordination_number": 4.57, "oxygen_bond_angstrom": 2.645, "share_of_its_oxygens_on_Si": 0.38, "share_of_its_oxygens_on_Hf": 0.25}, "P": {"effective_coordination_number": 3.88, "oxygen_bond_angstrom": 1.54, "share_of_its_oxygens_on_Si": 0.07, "share_of_its_oxygens_on_Hf": 0.36}}, "Si_O_Si_bridges": 45, "oxygens_on_one_Si": 5, "O_O_bonds": 0}, "structure_from_the_learned_potentials": {"cell_angstrom": [10.5, 10.5, 30.0], "elements": "O Si O Si O O O O O O Si O Si O O O O Si O Si O O O Si O O Si O O O O Si Si Si O O Si O Si O O O O O O O Si Si Si O Si O Si Si O Si O O O O Si O Si Si O O O O O O Si O O Hf O O Hf Hf Hf Hf O Hf O O Hf O Hf Hf Hf Hf O Hf O O O Hf O O Hf Hf O O O O O O O O O O O Hf Hf O O O O O Hf O Hf Hf O Hf Hf O O O Hf O O O O O O O Hf O O O O O O O O O Ba O O O Ba P P O Ba O O P O O P O Ba O O O", "tags": "0111001110100100101001000110011000001110001100011101000001111011111110112112122221121222211112211221122221221212112122212112111222211211111212111111111111111111111111", "positions_angstrom": [[3.092, 1.121, 7.559], [0.223, 9.667, 10.132], [5.2, 8.924, 11.675], [6.649, 8.589, 11.048], [2.183, 6.984, 5.768], [3.866, 6.94, 7.809], [1.528, 2.198, 9.548], [9.868, 8.611, 9.241], [1.671, 10.373, 15.272], [9.058, 6.115, 8.477], [3.129, 0.146, 14.809], [5.565, 9.463, 7.401], [1.804, 0.98, 8.525], [3.177, 5.39, 10.298], [3.583, 2.873, 5.745], [0.832, 9.074, 6.406], [9.723, 3.195, 10.341], [8.568, 6.41, 6.967], [1.617, 10.122, 9.435], [7.041, 9.083, 7.962], [3.903, 4.361, 8.042], [0.369, 9.117, 11.615], [1.005, 6.893, 8.08], [4.42, 4.039, 6.528], [9.868, 6.897, 6.077], [7.008, 7.001, 11.334], [8.294, 0.733, 11.376], [9.535, 0.22, 5.398], [8.294, 2.97, 8.028], [1.167, 1.967, 12.065], [3.218, 1.539, 13.85], [8.001, 0.454, 5.931], [0.483, 0.132, 6.133], [3.167, 1.306, 5.954], [6.786, 10.088, 5.193], [8.024, 4.979, 6.344], [3.689, 4.706, 11.748], [0.457, 6.709, 10.638], [6.366, 5.588, 10.693], [7.524, 7.674, 7.209], [7.779, 2.079, 5.752], [0.487, 0.898, 7.58], [6.802, 8.856, 9.495], [0.678, 7.133, 13.327], [7.997, 10.326, 7.46], [5.934, 3.531, 6.735], [3.774, 6.914, 6.164], [8.209, 3.123, 9.672], [2.814, 1.736, 12.29], [3.733, 9.453, 13.798], [7.532, 3.424, 6.676], [5.366, 4.904, 11.777], [3.947, 5.738, 8.915], [5.308, 9.598, 5.804], [4.627, 8.132, 5.452], [0.841, 7.464, 6.556], [4.285, 0.281, 5.386], [7.56, 1.715, 10.274], [3.283, 0.313, 11.597], [9.9, 0.636, 10.489], [0.363, 2.12, 10.669], [4.343, 5.45, 5.7], [10.311, 6.992, 9.182], [3.676, 9.307, 12.177], [7.448, 4.434, 10.258], [2.98, 5.259, 13.005], [3.606, 3.013, 11.678], [5.511, 6.01, 9.401], [7.728, 9.711, 11.609], [1.712, 0.873, 5.322], [1.081, 7.638, 11.923], [8.545, 1.459, 12.726], [3.726, 3.134, 22.8], [6.664, 8.504, 19.528], [2.804, 1.336, 21.065], [8.927, 8.381, 24.755], [1.624, 8.421, 19.11], [10.224, 3.13, 24.383], [2.312, 8.382, 23.282], [4.976, 3.13, 24.384], [6.447, 10.13, 22.992], [6.919, 1.231, 19.211], [5.336, 2.63, 19.703], [8.976, 6.629, 22.797], [9.436, 8.834, 17.779], [8.926, 1.383, 24.754], [10.223, 6.629, 24.382], [10.225, 10.129, 24.384], [7.56, 1.38, 23.279], [1.403, 5.202, 19.441], [2.592, 8.418, 21.094], [3.696, 3.199, 20.685], [8.942, 9.311, 16.026], [8.976, 10.129, 22.797], [3.678, 8.383, 24.758], [6.301, 4.528, 19.364], [5.138, 6.291, 15.991], [3.677, 4.887, 24.759], [2.311, 4.883, 23.283], [4.146, 6.639, 20.674], [8.731, 6.109, 15.854], [0.868, 4.88, 24.805], [3.677, 1.383, 24.757], [8.927, 4.882, 24.755], [1.198, 6.632, 22.994], [7.74, 4.935, 21.016], [8.977, 3.13, 22.796], [6.12, 8.379, 24.803], [8.389, 7.344, 18.794], [6.449, 3.13, 22.994], [0.965, 4.742, 17.474], [4.975, 10.129, 24.384], [1.339, 1.279, 19.197], [7.966, 10.008, 18.814], [6.119, 1.38, 24.805], [7.795, 8.162, 21.142], [1.198, 3.13, 22.995], [1.198, 10.132, 22.995], [7.562, 4.88, 23.279], [7.674, 1.529, 21.128], [2.31, 1.382, 23.283], [9.03, 6.592, 20.613], [10.131, 4.728, 20.2], [7.56, 8.381, 23.28], [3.893, 10.009, 20.744], [2.51, 4.973, 21.148], [6.416, 0.132, 14.97], [3.726, 10.131, 22.799], [4.974, 6.629, 24.383], [6.447, 6.63, 22.992], [3.727, 6.633, 22.799], [7.828, 3.117, 19.068], [4.755, 4.614, 17.921], [0.869, 8.38, 24.807], [5.86, 6.595, 19.364], [0.701, 7.816, 17.496], [9.019, 3.044, 20.721], [4.99, 4.801, 20.892], [0.019, 1.83, 20.456], [0.869, 1.38, 24.807], [2.771, 10.162, 19.063], [6.119, 4.879, 24.805], [5.117, 8.354, 20.964], [0.26, 10.011, 18.861], [2.849, 6.681, 19.076], [0.4, 7.109, 20.121], [1.989, 6.18, 15.139], [9.215, 3.82, 16.907], [2.257, 3.232, 19.277], [4.982, 3.809, 15.538], [9.961, 0.89, 14.871], [0.298, 3.551, 16.772], [5.306, 4.891, 16.515], [4.191, 0.361, 16.05], [7.028, 7.945, 14.954], [2.676, 8.123, 11.695], [5.879, 9.211, 17.026], [8.231, 4.716, 16.015], [0.67, 3.47, 15.332], [7.877, 3.941, 14.787], [5.742, 0.076, 16.347], [0.468, 2.21, 17.519], [6.075, 2.533, 13.71], [6.938, 4.744, 17.006], [6.235, 1.232, 17.232], [5.571, 10.363, 19.736]]}, "structure_after_r2SCAN": {"cell_angstrom": [10.5, 10.5, 30.0], "elements": "O Si O Si O O O O O O Si O Si O O O O Si O Si O O O Si O O Si O O O O Si Si Si O O Si O Si O O O O O O O Si Si Si O Si O Si Si O Si O O O O Si O Si Si O O O O O O Si O O Hf O O Hf Hf Hf Hf O Hf O O Hf O Hf Hf Hf Hf O Hf O O O Hf O O Hf Hf O O O O O O O O O O O Hf Hf O O O O O Hf O Hf Hf O Hf Hf O O O Hf O O O O O O O Hf O O O O O O O O O Ba O O O Ba P P O Ba O O P O O P O Ba O O O", "tags": "0111001110100100101001000110011000001110001100011101000001111011111110112112122221121222211112211221122221221212112122212112111222211211111212111111111111111111111111", "positions_angstrom": [[3.092, 1.121, 7.559], [0.232, 9.654, 10.116], [5.202, 8.933, 11.633], [6.651, 8.574, 11.037], [2.183, 6.984, 5.768], [3.866, 6.94, 7.809], [1.518, 2.195, 9.539], [9.868, 8.611, 9.215], [1.56, 10.461, 15.045], [9.058, 6.115, 8.477], [3.064, 0.179, 14.724], [5.565, 9.463, 7.401], [1.804, 0.98, 8.525], [3.165, 5.402, 10.277], [3.583, 2.873, 5.745], [0.832, 9.074, 6.406], [9.718, 3.176, 10.332], [8.568, 6.41, 6.967], [1.62, 10.11, 9.405], [7.041, 9.083, 7.962], [3.903, 4.361, 8.042], [0.382, 9.103, 11.588], [1.005, 6.893, 8.08], [4.42, 4.039, 6.528], [9.868, 6.897, 6.077], [7.001, 6.985, 11.286], [8.298, 0.709, 11.358], [9.535, 0.22, 5.398], [8.294, 2.97, 8.028], [1.172, 1.96, 12.052], [3.275, 1.57, 13.781], [8.001, 0.454, 5.931], [0.483, 0.132, 6.133], [3.167, 1.306, 5.954], [6.786, 10.088, 5.193], [8.024, 4.979, 6.344], [3.685, 4.688, 11.707], [0.461, 6.704, 10.625], [6.366, 5.569, 10.668], [7.524, 7.674, 7.209], [7.779, 2.079, 5.752], [0.487, 0.898, 7.58], [6.822, 8.863, 9.489], [0.776, 7.152, 13.319], [7.997, 10.326, 7.46], [5.934, 3.531, 6.735], [3.774, 6.914, 6.164], [8.207, 3.1, 9.673], [2.83, 1.74, 12.233], [3.704, 9.472, 13.745], [7.532, 3.424, 6.676], [5.357, 4.874, 11.725], [3.947, 5.738, 8.915], [5.308, 9.598, 5.804], [4.627, 8.132, 5.452], [0.841, 7.464, 6.556], [4.285, 0.281, 5.386], [7.565, 1.676, 10.239], [3.28, 0.317, 11.536], [9.91, 0.619, 10.472], [0.357, 2.105, 10.666], [4.343, 5.45, 5.7], [10.308, 6.991, 9.184], [3.675, 9.314, 12.127], [7.446, 4.412, 10.236], [2.984, 5.239, 12.958], [3.589, 3.008, 11.577], [5.52, 5.985, 9.366], [7.735, 9.69, 11.602], [1.712, 0.873, 5.322], [1.113, 7.634, 11.9], [8.544, 1.457, 12.69], [3.594, 3.746, 22.726], [6.511, 9.104, 19.43], [2.649, 1.937, 20.988], [8.795, 8.992, 24.68], [1.511, 9.001, 19.061], [10.091, 3.741, 24.309], [2.18, 8.994, 23.208], [4.843, 3.742, 24.31], [6.315, 10.742, 22.918], [6.755, 1.846, 19.123], [5.169, 3.241, 19.63], [8.844, 7.241, 22.723], [9.321, 9.478, 17.81], [8.794, 1.994, 24.68], [10.091, 7.241, 24.308], [10.093, 10.741, 24.309], [7.428, 1.992, 23.205], [1.255, 5.799, 19.355], [2.478, 9.003, 21.025], [3.547, 3.803, 20.634], [8.877, 9.89, 16.018], [8.843, 10.74, 22.723], [3.546, 8.994, 24.684], [6.148, 5.133, 19.353], [5.18, 6.645, 15.611], [3.545, 5.498, 24.685], [2.179, 5.495, 23.209], [3.993, 7.25, 20.613], [8.865, 6.224, 15.11], [0.736, 5.492, 24.731], [3.545, 1.995, 24.683], [8.795, 5.493, 24.681], [1.066, 7.244, 22.92], [7.601, 5.536, 20.956], [8.845, 3.742, 22.722], [5.988, 8.991, 24.729], [8.249, 7.942, 18.704], [6.317, 3.741, 22.92], [0.967, 5.255, 17.358], [4.843, 10.741, 24.31], [1.262, 1.866, 19.191], [7.849, 10.656, 18.776], [5.987, 1.991, 24.731], [7.659, 8.764, 21.055], [1.066, 3.742, 22.921], [1.066, 10.744, 22.92], [7.43, 5.492, 23.205], [7.523, 2.166, 21.022], [2.178, 1.993, 23.209], [8.899, 7.209, 20.544], [9.953, 5.345, 20.022], [7.428, 8.992, 23.206], [3.774, 10.606, 20.688], [2.348, 5.584, 21.07], [6.229, 0.293, 14.999], [3.594, 10.743, 22.725], [4.842, 7.241, 24.309], [6.315, 7.241, 22.918], [3.595, 7.245, 22.725], [7.668, 3.737, 18.945], [4.964, 5.121, 17.643], [0.737, 8.992, 24.733], [5.702, 7.173, 19.289], [0.517, 8.362, 17.521], [8.86, 3.667, 20.63], [4.831, 5.405, 20.835], [-0.114, 2.493, 20.356], [0.737, 1.991, 24.733], [2.685, 10.743, 18.999], [5.987, 5.491, 24.731], [4.983, 8.949, 20.873], [0.17, 10.625, 18.851], [2.727, 7.254, 18.986], [0.275, 7.722, 20.115], [2.264, 6.405, 15.083], [9.295, 4.241, 16.713], [2.149, 3.85, 19.215], [5.057, 4.15, 15.312], [10.036, 1.386, 14.839], [0.385, 4.023, 16.654], [5.46, 5.282, 16.202], [4.008, 0.347, 16.062], [7.2, 8.295, 14.986], [2.698, 8.131, 11.605], [5.854, 9.525, 17.19], [8.356, 4.908, 15.582], [0.842, 3.914, 15.24], [8.069, 3.814, 14.585], [5.577, 0.307, 16.385], [0.543, 2.685, 17.408], [6.053, 2.594, 13.679], [7.077, 5.201, 16.503], [5.944, 1.577, 17.156], [5.461, 10.979, 19.727]]}, "run_times": ["melt and quench of 2 cells with the learned potential PET-MAD, 64 runs (166 atoms): 2,567 to 7,205 s each on 4 vCPUs (AMD EPYC, Intel Xeon).", "r²SCAN relaxation, 128 runs (166 atoms): 124 to 1,775 s each on 16 vCPUs (AMD EPYC, Intel Xeon).", "HSE06 single point, 4 runs (166 atoms): 391 to 830 s each on 16 vCPUs (AMD EPYC)."]}